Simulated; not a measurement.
{"formula": "BaIr2Si2", "space_group": "P2_1/c", "property": "Bader charges", "method": {"name": "r²SCAN, with Bader's analysis of the density", "program": "our DFT code", "known_error": "In our tests on over 100 crystals, our DFT code's and VASP's mean charges of an element differed by 0.01 e in the median, and by about 0.3 e at most, in perchlorates, where our DFT code's match a calculation with all the electrons."}, "notes": ["Sites are numbered by element in the order of the structure's list, and are given only where an element's atoms differ by 0.05 e or more.", "A Bader charge is not an oxidation state: in a salt it's usually smaller, and in an alloy it also counts how the atoms share the space.", "Our own script averages the atoms' charges, and gives any maximum of the density on a bond between two like atoms of a non-metal or metalloid to those atoms.", "Electrons between the atoms, as in an electride, count as an atom's unless the density has a maximum there.", "The values leave out spin–orbit coupling."], "structure": {"cell": {"a": 7.922, "b": 6.726, "c": 7.725, "beta": 91.83}, "sites": [["Ba", "4e", 0.2345, 0.1175, 0.497], ["Ir", "4e", 0.1377, 0.6671, 0.6705], ["Ir", "4e", 0.3788, 0.6046, 0.3858], ["Si", "4e", 0.0736, 0.5801, 0.3718], ["Si", "4e", 0.4366, 0.6489, 0.6864]], "relaxed_in": "r²SCAN", "starting_structure": "a calculated one from the Materials Project"}, "values": {"mean_charges_e": {"Ba": 1.34, "Ir": -1.85, "Si": 1.18}, "charges_of_unlike_sites_e": {"Si1": 1.12, "Si2": 1.24}, "mean_basin_volumes_Å3": {"Ba": 25.1, "Ir": 26.4, "Si": 12.4}}, "ground_state": {"method": "r²SCAN", "program": "our DFT code", "energy_above_hull_meV_per_atom": 0, "magnetic_order": "none"}, "run_times": {"this_property": ["Our DFT code, r²SCAN single point with Bader charges (20 atoms, 224 k-points): 47 s on 16 vCPUs (AMD EPYC)."]}}